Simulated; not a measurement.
{"formula": "ScGe2TaO8", "space_group": "I-4m2", "property": "surface energy and band edges", "of": {"face": "(3 0 1)", "terminations": ["Ge, with TaO3 at 0.44 Å beneath it as cut", "Ge, with 2 O at 0.42 Å beneath it as cut"]}, "method": {"name": "r²SCAN on a slab, with HSE06 for the band edges that are marked so", "program": "dft", "known_error": "We haven't tested such a face's values against measurement."}, "notes": ["The cut breaks 4.6 Sc–O (2.10 to 2.33 Å), 4.6 Ta–O (2.03 to 2.21 Å) and 3.1 Ge–O (1.74 Å) bonds per nm², for the two new faces together.", "The slab's two sides differ, so its energy and stress are their means, and any pair of numbers is in the order of the terminations.", "The slab is bare and stoichiometric. A learned potential (PET-OMat) chose its cut and starting positions, from which r²SCAN relaxed it, with its middle held. A reconstruction may have been missed.", "The values leave out spin–orbit coupling.", "The remaining notes are on the crystal's structure and ground state.", "In a wide-gap oxide of Ti, V, Nb, Ta, Mo or W, the gap in r²SCAN is typically 0 to 15% below the measured edge of absorption, by our tests."], "caution": "Some of these results are doubtful; see the notes after them.", "structure": {"cell": {"a": 6.572, "c": 6.209}, "sites": [["Sc", "2a", 0, 0, 0], ["Ge", "2b", 0, 0, 0.5], ["Ge", "2c", 0, 0.5, 0.25], ["Ta", "2d", 0, 0.5, 0.75], ["O", "8i", 0.1965, 0, 0.3125], ["O", "8i", 0.3163, 0, 0.9526]], "relaxed_in": "r²SCAN", "starting_structure": "a calculated one from the Alexandria database", "slab": {"atoms": 96, "thickness_A": 16.5, "surface_cell": {"a": 6.57, "b": 10.41, "gamma": 108.4}}}, "values": {"mean_surface_energy_J_per_m2": 1.27, "ionisation_energy_eV": null, "electron_affinity_eV": null, "mean_tensile_surface_stress_averaged_over_directions_N_per_m": 0.5, "outer_atoms_move_out_from_slab_middle_A": [{"Ge": -0.68}, {"Ge": -0.19}]}, "ground_state": {"method": "r²SCAN", "program": "dft", "energy_above_hull_meV_per_atom": 76, "magnetic_order": "none"}, "notes_on_the_results": {"notes": ["Once relaxed, the slab seems to have an electric field inside, which tilts its levels from one face to the other. So its levels are unreliable, and aren't given as values.", "Relaxing forms new Ge–O bonds of 1.88 Å in place of severed ones.", "It moves O atoms by up to 1.4 Å, so the values are of a face that has rearranged, and may no longer end as it was cut.", "The surface stress isn't converged with thickness: a thinner slab gives 1.3 N/m."]}, "run_times": {"this_property": ["The learned potential PET-OMat, first guess at the structure, which DFT may not use (12 atoms): 9 s on 4 vCPUs (Intel Xeon).", "The learned potential PET-OMat, screening and relaxations of candidate slabs, 5 runs (at most 128 atoms): from 98 s (1 face) to 9.2 min (13 faces) on 16 vCPUs (Intel Xeon), summing to 22 min.", "r²SCAN relaxation in a fixed cell, 6 runs (cell with vacuum): from 17 s (48 atoms, 9 k-points, 6 steps) to 92 s (60 atoms, 6 k-points, 6 steps) on 16 vCPUs, summing to 6.2 min.", "r²SCAN single point, 20 runs: from 10 s (60 atoms, 4 k-points, cell with vacuum) to 5.0 min (108 atoms, 40 k-points, cell with vacuum) on 16 vCPUs, summing to 27 min.", "r²SCAN single point, 6 runs: from 10 s (12 atoms, 128 k-points) to 47 s (48 atoms, 4 k-points, cell with vacuum) on 4 vCPUs (Intel Xeon), summing to 2.1 min.", "r²SCAN single point with band energies, 3 runs (cell with vacuum): from 74 s (96 atoms, 8 k-points, bands at 17 k-points) to 2.0 min (72 atoms, 16 k-points, bands at 16 k-points) on 16 vCPUs, summing to 5.0 min.", "r²SCAN single point with band energies, 2 runs (12 atoms, bands at 1 k-point): 20 s (32 k-points) and 21 s (4×4×4 k-mesh) on 4 vCPUs (Intel Xeon).", "HSE06 single point with band energies (12 atoms, 32 k-points, bands at 3 k-points): 15 s on 16 vCPUs (AMD EPYC).", "HSE06 single point, 3 runs (cell with vacuum): from 51 s (60 atoms, 4 k-points) to 77 s (48 atoms, 4 k-points) on 16 vCPUs, summing to 3.4 min.", "Together these used 17 vCPU-hours.", "These runs were for 5 cuts of its faces together."]}}